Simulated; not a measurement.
{"formula": "NpB6", "space_group": "Pm-3m", "property": "plasma frequency and Fermi velocity", "method": {"name": "r²SCAN", "program": "The DFT code and BoltzTraP2 26.3.1", "known_error": "In our tests on 28 metals, its plasma frequencies missed the measured ones by 13% in the median and were mostly too high, most of all in the magnets Fe and FeSn, at 1.7 and 2.6 times the measured."}, "notes": ["BoltzTraP2 interpolated the bands from 354 irreducible k-points. The sums over the Fermi surface are at 300 K, without spin–orbit coupling, averaged over magnetic domains. The plasma frequency is Drude's, unscreened. All electrons are taken to have one mean free path λ, which isn't calculated. Correlations that make electrons heavier are left out.", "In reality an actinide's 5f bands are much changed by spin–orbit coupling and by correlation, which are left out, so these figures are only a rough guide wherever those bands reach the Fermi level.", "These are the figures of the magnetic order that is given, and can change much with that order.", "The remaining notes are on the crystal's structure and ground state.", "A partly filled 5f shell has several states in r²SCAN, and a calculation can end in one that is up to 0.1 eV per atom above the lowest, with another gap and another ranking of the magnetic orders. In our tests, r²SCAN's volumes for metals with moments on uranium, plutonium or americium ran from 6% too small to 15% too large.", "The ground state's moments on neptunium are the spins alone, without the orbital moments that spin–orbit coupling brings. The real moments on neptunium, and their order, may be quite different, and in many such metals they vanish.", "DFT can miss strong correlation in the 5f bands of neptunium, so the real states at the Fermi level may be quite different.", "r²SCAN can give a metal moments that are too large, or that the real one lacks, and can choose the wrong order."], "caution": "The crystal's structure or ground state is in some doubt; see the notes after the results.", "structure": {"cell": {"a": 4.104}, "sites": [["Np", "1a", 0, 0, 0], ["B", "6f", 0.1987, 0.5, 0.5]], "relaxed_in": "r²SCAN", "starting_structure": "a calculated one from the Materials Project"}, "values": {"plasma_frequency_eV": 2.24, "rms_fermi_velocity_1e5_m_per_s": 2.74, "resistivity_times_mean_free_path_1e-16_ohm_m2": 29.2}, "ground_state": {"method": "r²SCAN", "program": "dft", "energy_above_hull_meV_per_atom": 0, "magnetic_order": "antiferromagnetic", "kind_of_order_is_decided_in_this_method": false}, "notes_on_the_results": {"notes": ["On their own k-mesh, these sums have 0.25 states per eV and atom at the Fermi level.", "The remaining notes are on the crystal's structure and ground state.", "Its orders lie further apart than couplings of spins could put them, mostly by their fillings of the 5f orbitals, so the order is in doubt."]}, "run_times": {"this_property": ["r²SCAN single point with band energies, 5 runs (14 atoms, 648 k-points, spin-polarised): from 10 s (bands at 65 k-points) to 21 s (bands at 354 k-points) on 16 vCPUs (AMD EPYC), summing to 76 s.", "BoltzTraP2, band interpolation and Boltzmann transport, 3 runs (14 atoms, 6 bands): from 3 s (65 irreducible k-points) to 4 s (354 irreducible k-points) on 4 vCPUs (Intel Xeon), summing to 10 s.", "Together these used 21 vCPU-minutes."]}}